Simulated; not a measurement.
{"formula": "CdZn4Se4S", "space_group": "Imm2", "property": "point defect", "of": {"defect": "interstitial H"}, "method": {"name": "r²SCAN supercell at one k-point, searched from several starting structures in PBEsol, corrected for its size, and set against HSE06's band edges", "program": "VASP 6.6.1, with our DFT code for the band edges and the permittivity, and pydefect 0.10.1 for the correction", "known_error": "Hydrogen's levels were 0.07 eV from measured ones on average in eight semiconductors; formation energies were 0.5 eV off for Schottky and Frenkel pairs, nearly all in halides, and a like calculation of neutral oxygen vacancies was 0.8 eV off."}, "notes": ["Charges from +1 to −1 were calculated, in a supercell of 50 atoms whose images lie 9.9 Å apart. There, at one mean-value k-point, away from Γ, VASP relaxed eleven defect structures with PBEsol, and then, with r²SCAN, the best at each charge that the defect held. A relaxation stops, often at its first step in the second functional, once it is predicted to gain under 4 meV more in the first or 8 meV in the second, and that gain is counted. One that runs out of steps may have up to 50 meV left. The size correction (after Kumagai and Oba) uses a static permittivity of 9.5.", "H₂ is taken as no richer than at 1000 K and 1 bar, and all else is at 0 K. Steam and hydrogen's other gaseous compounds are counted only as solids at 0 K, so in a crystal that hydrogen reduces easily the true formation energy is higher.", "Only its likeliest places were calculated, so a lower one may have been missed. Only the nearest neighbours are listed, so longer bonds may be left out.", "The remaining notes are on the crystal's structure and ground state.", "The gap in r²SCAN is typically 20 to 30% too narrow, by our tests."], "caution": "Some of these results are doubtful; see the notes after them.", "structure": {"cell": {"a": 4.03, "b": 20.11, "c": 5.722}, "sites": [["Cd", "2a", 0, 0, 0], ["Zn", "4d", 0, 0.203, 0.0213], ["Zn", "4d", 0, 0.4007, 0.0198], ["Se", "4d", 0, 0.105, 0.2758], ["Se", "4d", 0, 0.3016, 0.2743], ["S", "2b", 0, 0.5, 0.2309]], "relaxed_in": "r²SCAN", "starting_structure": "a calculated one from the Materials Project"}, "values": {"host_band_gap_eV": 2.3, "stable_charges": [1, -1], "transition_levels": [{"charges": "+1/-1", "above_valence_band_eV": 1.75, "below_conduction_band_eV": 0.55}], "formation_energy_with_fermi_level_at_valence_band_top_eV": {"+1": 0.58, "-1": 4.08}, "formation_energy_with_fermi_level_in_mid_gap_eV": 1.73, "growth_for_these_energies": {"favours_the_defect": "most", "chemical_potentials_from_elements_at_0_K_eV": {"H": -0.71}, "in_equilibrium_with": ["H₂ gas at 1000 K and 1 bar"]}}, "ground_state": {"method": "r²SCAN", "program": "our DFT code", "energy_above_hull_meV_per_atom": 13, "magnetic_order": "none"}, "notes_on_the_results": {"notes": ["Aligned by the mean electrostatic potential, HSE06's valence-band top lies 0.34 eV below r²SCAN's, and its conduction-band bottom 0.21 eV above r²SCAN's, whose gap is 1.75 eV with the supercell's settings. Unless it is said below, a deep level stays put while those edges move, so its depth changes by that edge's shift.", "The level (+1/−1) takes more than one electron at once (negative U), and there the charge 0 lies 0.42 eV higher with its electron self-trapped (and its self-interaction taken out).", "At a charge of +1, it has 1 S at 1.35 Å, and one Zn atom has moved 0.8 Å away from it. At a charge of −1, it has 1 Zn at 1.69 Å and 1 Cd at 2.09 Å, and one Zn atom has moved 0.7 Å towards it.", "These further numbers aren't settled. The distortion that traps the electron costs 1.09 eV, so that its light would peak at 1.08 eV.", "With the Fermi level at the valence-band top, the formation energy is 2.75 eV at a charge of 0. By these runs that charge is never stable."]}, "run_times": {"this_property": ["Our DFT code, r²SCAN single point (10 atoms, 40 k-points): 6 s on 4 vCPUs (AMD EPYC 9R45).", "Our DFT code, HSE06 single point (10 atoms, 48 k-points): 54 s on 16 vCPUs (Intel Xeon).", "Our DFT code, r²SCAN single point with band energies (10 atoms, 100 k-points, bands at 4 k-points): 33 s on 4 vCPUs (Intel Xeon Platinum 8259CL).", "Our DFT code, r²SCAN DFPT Γ-point phonons, permittivity and Born charges with their ground state (10 atoms, 60 k-points, 405-point k-mesh for the density and further k-points of its own for the field's response): 6.5 min on 4 vCPUs (Intel Xeon 6975P-C).", "pydefect, finite-size charge corrections, 15 runs: 2 to 4 s each on 4 vCPUs (AMD EPYC), summing to 39 s.", "Its runs, timed or not, include those on the perfect crystal, and any on an element, but not those behind its hull of competing phases."]}}